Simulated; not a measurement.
{"material": "amorphous Sc₀.₇Zr₀.₃O₁.₂N₀.₃ on GaN", "family": "amorphous insulators on GaN and silicon carbide", "design": {"channel": "GaN", "host": "Sc", "guest": "Zr", "share": 0.3, "nitrogen": 0.2}, "what": "one periodic stack of partly crystallised Sc₀.₇Zr₀.₃O₁.₂N₀.₃ and GaN(0001), with two interfaces", "formula": "Ga120Sc31Zr13H18N135O59", "method": "Quenched from the melt with the learned potential PET-MAD, and partly relaxed in r²SCAN with the channel's inner planes held. The barriers use this stack's line-up, HSE06 edges for the channel, and dielectric-dependent PBE0 edges for the vibrating glass. The channel is two mirrored halves, whose backs are capped with hydrogen and face each other across a gap.", "check_against_measurements": {"summary": "Barriers for holes were compared with 18 photoemission values from three groups, mostly of simple oxides on GaN. A change of insulator within one group's values was 0.63 eV off, against 1.03 eV for predicting no change, but among the metal oxides alone it was hardly better than predicting no change. Barriers for electrons failed the same check (1.6 eV off, no better than no change), and oxynitrides, the interface's own dipole and the other properties are unchecked.", "properties": {"barrier for holes": {"bar": "missed, with an error in a change of 0.63 eV, where 0.5 was allowed and predicting no change gives 1.03", "least_change_taken_as_resolved": "0.65 eV"}}, "failed": {"barrier for electrons": "an error in a change of 1.63 eV, against a bar of 0.50 and 1.60 for predicting no change"}}, "known_limit": "Against 12 measured cases on GaN and SiC, ten of this method's conduction edges were within about 0.8 eV, as often high as low. MgO's was about 3 eV too low, and that of an oxide of Al and Ti 1.5 eV too high. So a change in the barrier for electrons between insulators was no better than predicting none.", "caveats": ["By our own rule, a cell is partly crystallised if its cations' strongest Bragg peak is over half a perfect crystal's. Glassy ones have 0.15 to 0.4 of it, and some lie between.", "The hybrid's gaps of these glasses can miss those of real films by about 2 eV either way. Silica's is 9.9 eV against a measured 8.9 (Afanas'ev and Stesmans, 2000), and MgO's barriers on GaN are 2.3 eV for holes and 0.1 for electrons, against a measured 1.2 and 2.8 (Supardan and colleagues, 2019)."], "quench_ps": 13.8, "partly_crystallised": true, "strongest_bragg_peak_of_the_cations": 0.569, "barriers_ev": {"electrons": 1.127, "holes": 0.084}, "r2scan_gap_at_one_k_point_ev": 2.021, "largest_force_left_ev_angstrom": 0.083, "structure_from_learned_potential": {"lattice_angstrom": [[9.567, 5.524, 0.0], [-9.567, 5.524, 0.0], [0.0, 0.0, 44.558]], "sites_fractional": [["Ga", 0.006, 0.5062, 0.6296], ["Ga", 0.1729, 0.8358, 0.6329], ["Ga", 0.0068, 0.0029, 0.63], ["Ga", 0.173, 0.3357, 0.6274], ["Ga", 0.3386, 0.6706, 0.6312], ["Ga", 0.3399, 0.168, 0.6282], ["Ga", 0.5078, 0.506, 0.6286], ["Ga", 0.6733, 0.8382, 0.6296], ["Ga", 0.505, 0.0016, 0.6289], ["Ga", 0.6719, 0.3381, 0.6294], ["Ga", 0.8416, 0.6722, 0.6292], ["Ga", 0.8374, 0.1707, 0.629], ["N", 0.1727, 0.6704, 0.616], ["N", 0.338, 0.0003, 0.6154], ["N", 0.1717, 0.1678, 0.6148], ["N", 0.3396, 0.5056, 0.6154], ["N", 0.5055, 0.8352, 0.6157], ["N", 0.5055, 0.3379, 0.6148], ["N", 0.6744, 0.6724, 0.6155], ["N", 0.8391, 0.0043, 0.6157], ["N", 0.6706, 0.1691, 0.615], ["N", 0.84, 0.5053, 0.615], ["N", 0.0076, 0.837, 0.6157], ["N", 0.0045, 0.3377, 0.6158], ["Ga", 0.1677, 0.6677, 0.572], ["Ga", 0.3333, 0.9992, 0.5715], ["Ga", 0.167, 0.1661, 0.571], ["Ga", 0.3344, 0.5016, 0.5713], ["Ga", 0.5004, 0.8332, 0.5716], ["Ga", 0.5008, 0.3339, 0.5711], ["Ga", 0.668, 0.6676, 0.5713], ["Ga", 0.8342, 0.0004, 0.5715], ["Ga", 0.6669, 0.1668, 0.5712], ["Ga", 0.8343, 0.5008, 0.5713], ["Ga", 0.0016, 0.8338, 0.5718], ["Ga", 0.0002, 0.3341, 0.5713], ["N", 0.0, 0.5, 0.557], ["N", 0.1667, 0.8333, 0.557], ["N", 0.0, 0.0, 0.557], ["N", 0.1667, 0.3333, 0.557], ["N", 0.3333, 0.6667, 0.557], ["N", 0.3333, 0.1667, 0.557], ["N", 0.5, 0.5, 0.557], ["N", 0.6667, 0.8333, 0.557], ["N", 0.5, 0.0, 0.557], ["N", 0.6667, 0.3333, 0.557], ["N", 0.8333, 0.6667, 0.557], ["N", 0.8333, 0.1667, 0.557], ["Ga", 0.0, 0.5, 0.5131], ["Ga", 0.1667, 0.8333, 0.5131], ["Ga", 0.0, 0.0, 0.5131], ["Ga", 0.1667, 0.3333, 0.5131], ["Ga", 0.3333, 0.6667, 0.5131], ["Ga", 0.3333, 0.1667, 0.5131], ["Ga", 0.5, 0.5, 0.5131], ["Ga", 0.6667, 0.8333, 0.5131], ["Ga", 0.5, 0.0, 0.5131], ["Ga", 0.6667, 0.3333, 0.5131], ["Ga", 0.8333, 0.6667, 0.5131], ["Ga", 0.8333, 0.1667, 0.5131], ["N", 0.1667, 0.6667, 0.4987], ["N", 0.3333, 1.0, 0.4987], ["N", 0.1667, 0.1667, 0.4987], ["N", 0.3333, 0.5, 0.4987], ["N", 0.5, 0.8333, 0.4987], ["N", 0.5, 0.3333, 0.4987], ["N", 0.6667, 0.6667, 0.4987], ["N", 0.8333, 1.0, 0.4987], ["N", 0.6667, 0.1667, 0.4987], ["N", 0.8333, 0.5, 0.4987], ["N", 0.0, 0.8333, 0.4987], ["N", 1.0, 0.3333, 0.4987], ["Ga", 0.1667, 0.6667, 0.4548], ["Ga", 0.3333, 1.0, 0.4548], ["Ga", 0.1667, 0.1667, 0.4548], ["Ga", 0.3333, 0.5, 0.4548], ["Ga", 0.5, 0.8333, 0.4548], ["Ga", 0.5, 0.3333, 0.4548], ["Ga", 0.6667, 0.6667, 0.4548], ["Ga", 0.8333, 1.0, 0.4548], ["Ga", 0.6667, 0.1667, 0.4548], ["Ga", 0.8333, 0.5, 0.4548], ["Ga", 0.0, 0.8333, 0.4548], ["Ga", 1.0, 0.3333, 0.4548], ["N", 0.0, 0.5, 0.4405], ["N", 0.1667, 0.8333, 0.4405], ["N", 0.0, 0.0, 0.4405], ["N", 0.1667, 0.3333, 0.4405], ["N", 0.3333, 0.6667, 0.4405], ["N", 0.3333, 0.1667, 0.4405], ["N", 0.5, 0.5, 0.4405], ["N", 0.6667, 0.8333, 0.4405], ["N", 0.5, 0.0, 0.4405], ["N", 0.6667, 0.3333, 0.4405], ["N", 0.8333, 0.6667, 0.4405], ["N", 0.8333, 0.1667, 0.4405], ["Ga", 0.0, 0.5, 0.3965], ["Ga", 0.1667, 0.8333, 0.3965], ["Ga", 0.0, 0.0, 0.3965], ["Ga", 0.1667, 0.3333, 0.3965], ["Ga", 0.3333, 0.6667, 0.3965], ["Ga", 0.3333, 0.1667, 0.3965], ["Ga", 0.5, 0.5, 0.3965], ["Ga", 0.6667, 0.8333, 0.3965], ["Ga", 0.5, 0.0, 0.3965], ["Ga", 0.6667, 0.3333, 0.3965], ["Ga", 0.8333, 0.6667, 0.3965], ["Ga", 0.8333, 0.1667, 0.3965], ["N", 0.1667, 0.6667, 0.3822], ["N", 0.3333, 1.0, 0.3822], ["N", 0.1667, 0.1667, 0.3822], ["N", 0.3333, 0.5, 0.3822], ["N", 0.5, 0.8333, 0.3822], ["N", 0.5, 0.3333, 0.3822], ["N", 0.6667, 0.6667, 0.3822], ["N", 0.8333, 1.0, 0.3822], ["N", 0.6667, 0.1667, 0.3822], ["N", 0.8333, 0.5, 0.3822], ["N", 0.0, 0.8333, 0.3822], ["N", 1.0, 0.3333, 0.3822], ["H", 0.3333, 1.0, 0.3593], ["H", 0.1667, 0.1667, 0.3593], ["H", 0.3333, 0.5, 0.3593], ["H", 0.5, 0.8333, 0.3593], ["H", 0.6667, 0.6667, 0.3593], ["H", 0.6667, 0.1667, 0.3593], ["H", 0.8333, 0.5, 0.3593], ["H", 0.0, 0.8333, 0.3593], ["H", 1.0, 0.3333, 0.3593], ["Ga", 0.9988, 0.499, 0.9995], ["Ga", 0.1696, 0.835, 0.0008], ["Ga", 0.0043, 0.0005, 0.0012], ["Ga", 0.167, 0.3321, 0.0004], ["Ga", 0.3338, 0.6674, 1.0], ["Ga", 0.3348, 0.1677, 0.9984], ["Ga", 0.499, 0.4993, 0.9992], ["Ga", 0.6632, 0.8298, 0.0004], ["Ga", 0.5004, 0.0022, 0.9999], ["Ga", 0.6683, 0.3358, 0.9984], ["Ga", 0.8351, 0.6665, 0.0009], ["Ga", 0.8334, 0.1699, 0.001], ["N", 0.167, 0.6667, 0.0141], ["N", 0.3336, 0.0018, 0.0146], ["N", 0.1684, 0.1673, 0.0145], ["N", 0.3342, 0.5009, 0.014], ["N", 0.4997, 0.8342, 0.0141], ["N", 0.5006, 0.3344, 0.0137], ["N", 0.6664, 0.6653, 0.0139], ["N", 0.8332, 0.9992, 0.0131], ["N", 0.6666, 0.1684, 0.0143], ["N", 0.8338, 0.4998, 0.0148], ["N", 0.0015, 0.8331, 0.0145], ["N", 0.0014, 0.3337, 0.0146], ["Ga", 0.1666, 0.6665, 0.0581], ["Ga", 0.3335, 0.0007, 0.0582], ["Ga", 0.1677, 0.1671, 0.0583], ["Ga", 0.3339, 0.5003, 0.0581], ["Ga", 0.4998, 0.8336, 0.0582], ["Ga", 0.5003, 0.3334, 0.0577], ["Ga", 0.6664, 0.666, 0.0582], ["Ga", 0.8333, 0.0, 0.058], ["Ga", 0.6664, 0.1673, 0.0582], ["Ga", 0.8332, 0.4993, 0.0583], ["Ga", 0.0003, 0.8331, 0.0586], ["Ga", 0.0005, 0.3337, 0.0584], ["N", 0.0, 0.5, 0.0727], ["N", 0.1667, 0.8333, 0.0727], ["N", 0.0, 0.0, 0.0727], ["N", 0.1667, 0.3333, 0.0727], ["N", 0.3333, 0.6667, 0.0727], ["N", 0.3333, 0.1667, 0.0727], ["N", 0.5, 0.5, 0.0727], ["N", 0.6667, 0.8333, 0.0727], ["N", 0.5, 0.0, 0.0727], ["N", 0.6667, 0.3333, 0.0727], ["N", 0.8333, 0.6667, 0.0727], ["N", 0.8333, 0.1667, 0.0727], ["Ga", 0.0, 0.5, 0.1166], ["Ga", 0.1667, 0.8333, 0.1166], ["Ga", 0.0, 0.0, 0.1166], ["Ga", 0.1667, 0.3333, 0.1166], ["Ga", 0.3333, 0.6667, 0.1166], ["Ga", 0.3333, 0.1667, 0.1166], ["Ga", 0.5, 0.5, 0.1166], ["Ga", 0.6667, 0.8333, 0.1166], ["Ga", 0.5, 0.0, 0.1166], ["Ga", 0.6667, 0.3333, 0.1166], ["Ga", 0.8333, 0.6667, 0.1166], ["Ga", 0.8333, 0.1667, 0.1166], ["N", 0.1667, 0.6667, 0.1309], ["N", 0.3333, 1.0, 0.1309], ["N", 0.1667, 0.1667, 0.1309], ["N", 0.3333, 0.5, 0.1309], ["N", 0.5, 0.8333, 0.1309], ["N", 0.5, 0.3333, 0.1309], ["N", 0.6667, 0.6667, 0.1309], ["N", 0.8333, 1.0, 0.1309], ["N", 0.6667, 0.1667, 0.1309], ["N", 0.8333, 0.5, 0.1309], ["N", 0.0, 0.8333, 0.1309], ["N", 1.0, 0.3333, 0.1309], ["Ga", 0.1667, 0.6667, 0.1749], ["Ga", 0.3333, 1.0, 0.1749], ["Ga", 0.1667, 0.1667, 0.1749], ["Ga", 0.3333, 0.5, 0.1749], ["Ga", 0.5, 0.8333, 0.1749], ["Ga", 0.5, 0.3333, 0.1749], ["Ga", 0.6667, 0.6667, 0.1749], ["Ga", 0.8333, 1.0, 0.1749], ["Ga", 0.6667, 0.1667, 0.1749], ["Ga", 0.8333, 0.5, 0.1749], ["Ga", 0.0, 0.8333, 0.1749], ["Ga", 1.0, 0.3333, 0.1749], ["N", 0.0, 0.5, 0.1892], ["N", 0.1667, 0.8333, 0.1892], ["N", 0.0, 0.0, 0.1892], ["N", 0.1667, 0.3333, 0.1892], ["N", 0.3333, 0.6667, 0.1892], ["N", 0.3333, 0.1667, 0.1892], ["N", 0.5, 0.5, 0.1892], ["N", 0.6667, 0.8333, 0.1892], ["N", 0.5, 0.0, 0.1892], ["N", 0.6667, 0.3333, 0.1892], ["N", 0.8333, 0.6667, 0.1892], ["N", 0.8333, 0.1667, 0.1892], ["Ga", 0.0, 0.5, 0.2331], ["Ga", 0.1667, 0.8333, 0.2331], ["Ga", 0.0, 0.0, 0.2331], ["Ga", 0.1667, 0.3333, 0.2331], ["Ga", 0.3333, 0.6667, 0.2331], ["Ga", 0.3333, 0.1667, 0.2331], ["Ga", 0.5, 0.5, 0.2331], ["Ga", 0.6667, 0.8333, 0.2331], ["Ga", 0.5, 0.0, 0.2331], ["Ga", 0.6667, 0.3333, 0.2331], ["Ga", 0.8333, 0.6667, 0.2331], ["Ga", 0.8333, 0.1667, 0.2331], ["N", 0.1667, 0.6667, 0.2475], ["N", 0.3333, 1.0, 0.2475], ["N", 0.1667, 0.1667, 0.2475], ["N", 0.3333, 0.5, 0.2475], ["N", 0.5, 0.8333, 0.2475], ["N", 0.5, 0.3333, 0.2475], ["N", 0.6667, 0.6667, 0.2475], ["N", 0.8333, 1.0, 0.2475], ["N", 0.6667, 0.1667, 0.2475], ["N", 0.8333, 0.5, 0.2475], ["N", 0.0, 0.8333, 0.2475], ["N", 1.0, 0.3333, 0.2475], ["H", 0.3333, 1.0, 0.2704], ["H", 0.1667, 0.1667, 0.2704], ["H", 0.3333, 0.5, 0.2704], ["H", 0.5, 0.8333, 0.2704], ["H", 0.6667, 0.6667, 0.2704], ["H", 0.6667, 0.1667, 0.2704], ["H", 0.8333, 0.5, 0.2704], ["H", 0.0, 0.8333, 0.2704], ["H", 1.0, 0.3333, 0.2704], ["N", 0.1794, 0.8399, 0.675], ["Sc", 0.673, 0.6648, 0.6963], ["O", 0.1695, 0.8371, 0.9578], ["O", 0.1316, 0.876, 0.8405], ["O", 0.1975, 0.0096, 0.7244], ["O", 0.6562, 0.1617, 0.8444], ["O", 0.6204, 0.6653, 0.7857], ["O", 0.6866, 0.5139, 0.7248], ["O", 0.1691, 0.4916, 0.7211], ["N", 0.6995, 0.3465, 0.6708], ["O", 0.8212, 0.3375, 0.7247], ["N", 0.8502, 0.0057, 0.8982], ["O", 0.5562, 0.692, 0.7278], ["Sc", 0.1619, 0.9988, 0.9326], ["Zr", 0.743, 0.838, 0.8714], ["Sc", 0.5563, 0.4464, 0.8664], ["O", 0.014, 0.3523, 0.7763], ["O", 0.5155, 0.0038, 0.6718], ["Sc", 0.2804, 0.3163, 0.8201], ["O", 0.991, 0.1954, 0.7236], ["O", 0.0052, 0.9973, 0.9586], ["Zr", 0.8356, 0.9985, 0.9416], ["O", 0.0001, 0.354, 0.8988], ["O", 0.4849, 0.0041, 0.9587], ["Sc", 0.8606, 0.019, 0.6961], ["Sc", 0.4904, 0.5092, 0.7576], ["Sc", 0.8556, 0.1951, 0.7558], ["Zr", 0.5322, 0.0071, 0.8778], ["O", 0.8431, 0.6717, 0.6724], ["N", 0.6741, 0.3438, 0.9557], ["O", 0.1333, 0.1272, 0.8427], ["Sc", 0.8219, 0.3579, 0.8647], ["Sc", 0.2625, 0.8359, 0.817], ["O", 0.5007, 0.5093, 0.956], ["Sc", 0.7357, 0.6096, 0.8126], ["O", 0.1996, 0.1591, 0.9019], ["O", 0.5058, 0.3539, 0.9084], ["Zr", 0.7527, 0.8398, 0.7614], ["O", 0.3715, 0.8498, 0.7242], ["Sc", 0.0329, 0.8617, 0.6997], ["N", 0.1738, 0.1772, 0.7821], ["Sc", 0.5325, 0.2156, 0.8207], ["O", 0.8314, 0.7299, 0.8493], ["Sc", 0.1621, 0.4928, 0.9361], ["O", 0.4031, 0.0104, 0.8427], ["O", 0.8429, 0.8489, 0.7201], ["Zr", 0.0091, 0.0113, 0.8046], ["Sc", 0.5115, 0.8231, 0.6983], ["N", 0.3296, 0.1721, 0.9559], ["Sc", 0.1724, 0.3496, 0.7548], ["O", 0.6942, 0.4224, 0.8404], ["Sc", 0.4851, 0.7082, 0.8189], ["Zr", 0.6653, 0.1784, 0.6956], ["O", 0.6762, 0.1768, 0.7802], ["Sc", 0.9799, 0.6798, 0.7683], ["O", 0.3216, 0.5061, 0.907], ["O", 0.3489, 0.6908, 0.673], ["N", 0.8495, 0.0334, 0.7813], ["O", 0.6629, 0.8269, 0.9579], ["Sc", 0.5028, 0.6785, 0.9293], ["O", 0.3376, 0.6701, 0.9575], ["O", 0.6704, 0.1899, 0.902], ["O", 0.3525, 0.1755, 0.6699], ["Zr", 0.5009, 0.9939, 0.7575], ["Sc", 0.505, 0.1706, 0.9339], ["O", 0.0104, 0.5433, 0.8509], ["Sc", 0.1896, 0.6764, 0.7014], ["O", 0.9047, 0.263, 0.8365], ["O", 0.5049, 0.3319, 0.7795], ["O", 0.1831, 0.3338, 0.669], ["O", 0.6435, 0.6586, 0.9017], ["Sc", 0.3149, 0.1533, 0.7569], ["N", 0.3626, 0.0099, 0.9026], ["O", 0.3324, 0.4827, 0.7832], ["Zr", 0.6817, 0.5105, 0.9327], ["O", 0.8439, 0.1731, 0.6718], ["Sc", 0.342, 0.0133, 0.6959], ["O", 0.8065, 0.5136, 0.7823], ["O", 0.9968, 0.9936, 0.6715], ["N", 0.4085, 0.2606, 0.846], ["O", 0.5128, 0.5123, 0.6707], ["Zr", 0.0038, 0.6602, 0.933], ["Sc", 0.6698, 0.3489, 0.7562], ["Zr", 0.7343, 0.0524, 0.8195], ["O", 0.8768, 0.0083, 0.839], ["O", 0.0462, 0.8316, 0.903], ["Sc", 0.8358, 0.3245, 0.9322], ["O", 0.8427, 0.6632, 0.9587], ["Sc", 0.2077, 0.5527, 0.8722], ["O", 0.5554, 0.882, 0.7876], ["Zr", 0.3219, 0.3224, 0.9303], ["O", 0.3592, 0.01, 0.7831], ["N", 0.1777, 0.3987, 0.8434], ["Zr", 0.8378, 0.5058, 0.6967], ["Sc", 0.0169, 0.2074, 0.8658], ["O", 0.5451, 0.5796, 0.8385], ["O", 0.1255, 0.6726, 0.7916], ["N", 0.9985, 0.495, 0.9571], ["Sc", 0.3435, 0.8439, 0.9325], ["O", 0.0118, 0.6766, 0.7229], ["N", 0.9058, 0.8117, 0.7836], ["Sc", 0.0693, 0.4627, 0.8148], ["O", 0.1834, 0.3431, 0.9584], ["O", 0.1732, 0.6606, 0.9093], ["Sc", 0.9849, 0.7085, 0.8664], ["O", 0.3099, 0.6965, 0.8371], ["Zr", 0.2663, 0.0685, 0.8651], ["Sc", 0.0397, 0.3515, 0.6931], ["O", 0.3424, 0.3402, 0.7318], ["N", 0.6075, 0.8843, 0.848], ["O", 0.0152, 0.5124, 0.673], ["N", 0.8401, 0.5214, 0.9037], ["O", 0.4938, 0.838, 0.9065], ["N", 0.5163, 0.1551, 0.7279], ["Sc", 0.3508, 0.3391, 0.6876], ["O", 0.8358, 0.1684, 0.9584], ["O", 0.6775, 0.8395, 0.6724], ["O", 0.6842, 0.0132, 0.7244]]}, "structure_after_r2scan": {"lattice_angstrom": [[9.567, 5.524, 0.0], [-9.567, 5.524, 0.0], [0.0, 0.0, 44.558]], "sites_fractional": [["Ga", 0.0011, 0.5021, 0.6298], ["Ga", 0.1667, 0.8308, 0.6329], ["Ga", 0.0013, 0.9985, 0.6303], ["Ga", 0.1681, 0.3316, 0.6276], ["Ga", 0.3328, 0.6659, 0.6312], ["Ga", 0.335, 0.164, 0.6283], ["Ga", 0.502, 0.501, 0.629], ["Ga", 0.6676, 0.8334, 0.6299], ["Ga", 0.4995, 0.9971, 0.6289], ["Ga", 0.6671, 0.3334, 0.6297], ["Ga", 0.8359, 0.6677, 0.6297], ["Ga", 0.832, 0.1657, 0.6292], ["N", 0.1677, 0.666, 0.6159], ["N", 0.3331, 0.9964, 0.6154], ["N", 0.1668, 0.1638, 0.6149], ["N", 0.3348, 0.5014, 0.6154], ["N", 0.5004, 0.8309, 0.6157], ["N", 0.5009, 0.3339, 0.6148], ["N", 0.6691, 0.6678, 0.6157], ["N", 0.8341, 0.9997, 0.6157], ["N", 0.6659, 0.1647, 0.615], ["N", 0.8355, 0.5016, 0.6152], ["N", 0.0018, 0.8328, 0.6158], ["N", 0.9998, 0.3336, 0.6159], ["Ga", 0.1671, 0.6672, 0.5721], ["Ga", 0.3327, 0.9987, 0.5716], ["Ga", 0.1664, 0.1657, 0.5712], ["Ga", 0.3339, 0.5011, 0.5715], ["Ga", 0.4999, 0.8328, 0.5717], ["Ga", 0.5003, 0.3335, 0.5713], ["Ga", 0.6674, 0.6671, 0.5716], ["Ga", 0.8336, 0.9999, 0.5717], ["Ga", 0.6664, 0.1663, 0.5714], ["Ga", 0.8339, 0.5005, 0.5715], ["Ga", 0.0008, 0.8333, 0.572], ["Ga", 0.9997, 0.3337, 0.5715], ["N", 0.0, 0.5, 0.557], ["N", 0.1667, 0.8333, 0.557], ["N", 0.0, 0.0, 0.557], ["N", 0.1667, 0.3333, 0.557], ["N", 0.3333, 0.6667, 0.557], ["N", 0.3333, 0.1667, 0.557], ["N", 0.5, 0.5, 0.557], ["N", 0.6667, 0.8333, 0.557], ["N", 0.5, 0.0, 0.557], ["N", 0.6667, 0.3333, 0.557], ["N", 0.8333, 0.6667, 0.557], ["N", 0.8333, 0.1667, 0.557], ["Ga", 0.0, 0.5, 0.5131], ["Ga", 0.1667, 0.8333, 0.5131], ["Ga", 0.0, 0.0, 0.5131], ["Ga", 0.1667, 0.3333, 0.5131], ["Ga", 0.3333, 0.6667, 0.5131], ["Ga", 0.3333, 0.1667, 0.5131], ["Ga", 0.5, 0.5, 0.5131], ["Ga", 0.6667, 0.8333, 0.5131], ["Ga", 0.5, 0.0, 0.5131], ["Ga", 0.6667, 0.3333, 0.5131], ["Ga", 0.8333, 0.6667, 0.5131], ["Ga", 0.8333, 0.1667, 0.5131], ["N", 0.1667, 0.6667, 0.4987], ["N", 0.3333, 1.0, 0.4987], ["N", 0.1667, 0.1667, 0.4987], ["N", 0.3333, 0.5, 0.4987], ["N", 0.5, 0.8333, 0.4987], ["N", 0.5, 0.3333, 0.4987], ["N", 0.6667, 0.6667, 0.4987], ["N", 0.8333, 1.0, 0.4987], ["N", 0.6667, 0.1667, 0.4987], ["N", 0.8333, 0.5, 0.4987], ["N", 0.0, 0.8333, 0.4987], ["N", 1.0, 0.3333, 0.4987], ["Ga", 0.1667, 0.6667, 0.4548], ["Ga", 0.3333, 1.0, 0.4548], ["Ga", 0.1667, 0.1667, 0.4548], ["Ga", 0.3333, 0.5, 0.4548], ["Ga", 0.5, 0.8333, 0.4548], ["Ga", 0.5, 0.3333, 0.4548], ["Ga", 0.6667, 0.6667, 0.4548], ["Ga", 0.8333, 1.0, 0.4548], ["Ga", 0.6667, 0.1667, 0.4548], ["Ga", 0.8333, 0.5, 0.4548], ["Ga", 0.0, 0.8333, 0.4548], ["Ga", 1.0, 0.3333, 0.4548], ["N", 0.0, 0.5, 0.4405], ["N", 0.1667, 0.8333, 0.4405], ["N", 0.0, 0.0, 0.4405], ["N", 0.1667, 0.3333, 0.4405], ["N", 0.3333, 0.6667, 0.4405], ["N", 0.3333, 0.1667, 0.4405], ["N", 0.5, 0.5, 0.4405], ["N", 0.6667, 0.8333, 0.4405], ["N", 0.5, 0.0, 0.4405], ["N", 0.6667, 0.3333, 0.4405], ["N", 0.8333, 0.6667, 0.4405], ["N", 0.8333, 0.1667, 0.4405], ["Ga", 0.0, 0.5, 0.3965], ["Ga", 0.1667, 0.8333, 0.3965], ["Ga", 0.0, 0.0, 0.3965], ["Ga", 0.1667, 0.3333, 0.3965], ["Ga", 0.3333, 0.6667, 0.3965], ["Ga", 0.3333, 0.1667, 0.3965], ["Ga", 0.5, 0.5, 0.3965], ["Ga", 0.6667, 0.8333, 0.3965], ["Ga", 0.5, 0.0, 0.3965], ["Ga", 0.6667, 0.3333, 0.3965], ["Ga", 0.8333, 0.6667, 0.3965], ["Ga", 0.8333, 0.1667, 0.3965], ["N", 0.1667, 0.6667, 0.3822], ["N", 0.3333, 1.0, 0.3822], ["N", 0.1667, 0.1667, 0.3822], ["N", 0.3333, 0.5, 0.3822], ["N", 0.5, 0.8333, 0.3822], ["N", 0.5, 0.3333, 0.3822], ["N", 0.6667, 0.6667, 0.3822], ["N", 0.8333, 1.0, 0.3822], ["N", 0.6667, 0.1667, 0.3822], ["N", 0.8333, 0.5, 0.3822], ["N", 0.0, 0.8333, 0.3822], ["N", 1.0, 0.3333, 0.3822], ["H", 0.3333, 1.0, 0.3593], ["H", 0.1667, 0.1667, 0.3593], ["H", 0.3333, 0.5, 0.3593], ["H", 0.5, 0.8333, 0.3593], ["H", 0.6667, 0.6667, 0.3593], ["H", 0.6667, 0.1667, 0.3593], ["H", 0.8333, 0.5, 0.3593], ["H", 0.0, 0.8333, 0.3593], ["H", 1.0, 0.3333, 0.3593], ["Ga", 0.9976, 0.4993, 0.9994], ["Ga", 0.1685, 0.8353, 0.0007], ["Ga", 0.0024, 0.0007, 0.001], ["Ga", 0.1662, 0.333, 0.0006], ["Ga", 0.3326, 0.6677, 0.9997], ["Ga", 0.3333, 0.1682, 0.9984], ["Ga", 0.4978, 0.4998, 0.9991], ["Ga", 0.6617, 0.8298, 0.0004], ["Ga", 0.4989, 0.0026, 0.9996], ["Ga", 0.6671, 0.3363, 0.9981], ["Ga", 0.8336, 0.6664, 0.0007], ["Ga", 0.8322, 0.1702, 0.0009], ["N", 0.1664, 0.6672, 0.0142], ["N", 0.3326, 0.0021, 0.0146], ["N", 0.1666, 0.1673, 0.0146], ["N", 0.3335, 0.5018, 0.0142], ["N", 0.4986, 0.8347, 0.0141], ["N", 0.4996, 0.3352, 0.0138], ["N", 0.6655, 0.6658, 0.014], ["N", 0.8318, 0.9994, 0.0133], ["N", 0.6656, 0.1686, 0.0142], ["N", 0.8328, 0.5004, 0.0149], ["N", 0.0003, 0.8335, 0.0145], ["N", 0.0002, 0.3337, 0.0146], ["Ga", 0.1666, 0.6665, 0.058], ["Ga", 0.3334, 0.0008, 0.0581], ["Ga", 0.1675, 0.1671, 0.0582], ["Ga", 0.3338, 0.5005, 0.058], ["Ga", 0.4994, 0.8338, 0.058], ["Ga", 0.5002, 0.3335, 0.0575], ["Ga", 0.6663, 0.666, 0.058], ["Ga", 0.8331, 0.0, 0.0579], ["Ga", 0.6661, 0.1673, 0.0579], ["Ga", 0.833, 0.4994, 0.0581], ["Ga", 0.0002, 0.8331, 0.0584], ["Ga", 0.0003, 0.3338, 0.0583], ["N", 0.0, 0.5, 0.0727], ["N", 0.1667, 0.8333, 0.0727], ["N", 0.0, 0.0, 0.0727], ["N", 0.1667, 0.3333, 0.0727], ["N", 0.3333, 0.6667, 0.0727], ["N", 0.3333, 0.1667, 0.0727], ["N", 0.5, 0.5, 0.0727], ["N", 0.6667, 0.8333, 0.0727], ["N", 0.5, 0.0, 0.0727], ["N", 0.6667, 0.3333, 0.0727], ["N", 0.8333, 0.6667, 0.0727], ["N", 0.8333, 0.1667, 0.0727], ["Ga", 0.0, 0.5, 0.1166], ["Ga", 0.1667, 0.8333, 0.1166], ["Ga", 0.0, 0.0, 0.1166], ["Ga", 0.1667, 0.3333, 0.1166], ["Ga", 0.3333, 0.6667, 0.1166], ["Ga", 0.3333, 0.1667, 0.1166], ["Ga", 0.5, 0.5, 0.1166], ["Ga", 0.6667, 0.8333, 0.1166], ["Ga", 0.5, 0.0, 0.1166], ["Ga", 0.6667, 0.3333, 0.1166], ["Ga", 0.8333, 0.6667, 0.1166], ["Ga", 0.8333, 0.1667, 0.1166], ["N", 0.1667, 0.6667, 0.1309], ["N", 0.3333, 1.0, 0.1309], ["N", 0.1667, 0.1667, 0.1309], ["N", 0.3333, 0.5, 0.1309], ["N", 0.5, 0.8333, 0.1309], ["N", 0.5, 0.3333, 0.1309], ["N", 0.6667, 0.6667, 0.1309], ["N", 0.8333, 1.0, 0.1309], ["N", 0.6667, 0.1667, 0.1309], ["N", 0.8333, 0.5, 0.1309], ["N", 0.0, 0.8333, 0.1309], ["N", 1.0, 0.3333, 0.1309], ["Ga", 0.1667, 0.6667, 0.1749], ["Ga", 0.3333, 1.0, 0.1749], ["Ga", 0.1667, 0.1667, 0.1749], ["Ga", 0.3333, 0.5, 0.1749], ["Ga", 0.5, 0.8333, 0.1749], ["Ga", 0.5, 0.3333, 0.1749], ["Ga", 0.6667, 0.6667, 0.1749], ["Ga", 0.8333, 1.0, 0.1749], ["Ga", 0.6667, 0.1667, 0.1749], ["Ga", 0.8333, 0.5, 0.1749], ["Ga", 0.0, 0.8333, 0.1749], ["Ga", 1.0, 0.3333, 0.1749], ["N", 0.0, 0.5, 0.1892], ["N", 0.1667, 0.8333, 0.1892], ["N", 0.0, 0.0, 0.1892], ["N", 0.1667, 0.3333, 0.1892], ["N", 0.3333, 0.6667, 0.1892], ["N", 0.3333, 0.1667, 0.1892], ["N", 0.5, 0.5, 0.1892], ["N", 0.6667, 0.8333, 0.1892], ["N", 0.5, 0.0, 0.1892], ["N", 0.6667, 0.3333, 0.1892], ["N", 0.8333, 0.6667, 0.1892], ["N", 0.8333, 0.1667, 0.1892], ["Ga", 0.0, 0.5, 0.2331], ["Ga", 0.1667, 0.8333, 0.2331], ["Ga", 0.0, 0.0, 0.2331], ["Ga", 0.1667, 0.3333, 0.2331], ["Ga", 0.3333, 0.6667, 0.2331], ["Ga", 0.3333, 0.1667, 0.2331], ["Ga", 0.5, 0.5, 0.2331], ["Ga", 0.6667, 0.8333, 0.2331], ["Ga", 0.5, 0.0, 0.2331], ["Ga", 0.6667, 0.3333, 0.2331], ["Ga", 0.8333, 0.6667, 0.2331], ["Ga", 0.8333, 0.1667, 0.2331], ["N", 0.1667, 0.6667, 0.2475], ["N", 0.3333, 1.0, 0.2475], ["N", 0.1667, 0.1667, 0.2475], ["N", 0.3333, 0.5, 0.2475], ["N", 0.5, 0.8333, 0.2475], ["N", 0.5, 0.3333, 0.2475], ["N", 0.6667, 0.6667, 0.2475], ["N", 0.8333, 1.0, 0.2475], ["N", 0.6667, 0.1667, 0.2475], ["N", 0.8333, 0.5, 0.2475], ["N", 0.0, 0.8333, 0.2475], ["N", 1.0, 0.3333, 0.2475], ["H", 0.3333, 1.0, 0.2704], ["H", 0.1667, 0.1667, 0.2704], ["H", 0.3333, 0.5, 0.2704], ["H", 0.5, 0.8333, 0.2704], ["H", 0.6667, 0.6667, 0.2704], ["H", 0.6667, 0.1667, 0.2704], ["H", 0.8333, 0.5, 0.2704], ["H", 0.0, 0.8333, 0.2704], ["H", 1.0, 0.3333, 0.2704], ["N", 0.1647, 0.828, 0.6748], ["Sc", 0.6606, 0.6547, 0.6968], ["O", 0.1653, 0.8361, 0.9582], ["O", 0.116, 0.8748, 0.8409], ["O", 0.182, 0.9978, 0.7237], ["O", 0.6387, 0.1711, 0.8438], ["O", 0.5987, 0.6517, 0.7858], ["O", 0.6741, 0.5035, 0.7248], ["O", 0.1512, 0.4801, 0.7215], ["N", 0.6868, 0.3365, 0.671], ["O", 0.805, 0.3269, 0.7247], ["N", 0.8322, 0.9995, 0.8979], ["O", 0.5407, 0.6805, 0.7275], ["Sc", 0.1569, 0.9974, 0.9329], ["Zr", 0.721, 0.8359, 0.8698], ["Sc", 0.5303, 0.4556, 0.8673], ["O", 0.9952, 0.3383, 0.7773], ["O", 0.503, 0.9944, 0.6715], ["Sc", 0.2521, 0.3052, 0.8194], ["O", 0.976, 0.1853, 0.7235], ["O", 0.9991, 0.9965, 0.9586], ["Zr", 0.8284, 0.9964, 0.9412], ["O", 0.0049, 0.356, 0.9006], ["O", 0.4808, 0.0044, 0.9586], ["Sc", 0.8465, 0.0081, 0.6964], ["Sc", 0.4707, 0.4953, 0.7581], ["Sc", 0.8387, 0.1838, 0.7554], ["Zr", 0.52, 0.011, 0.8765], ["O", 0.8311, 0.6624, 0.6725], ["N", 0.6704, 0.3434, 0.9557], ["O", 0.1124, 0.1217, 0.8435], ["Sc", 0.7977, 0.3616, 0.865], ["Sc", 0.2432, 0.834, 0.8166], ["O", 0.4978, 0.51, 0.9565], ["Sc", 0.7239, 0.6138, 0.8134], ["O", 0.1915, 0.1566, 0.9029], ["O", 0.5008, 0.355, 0.9086], ["Zr", 0.7271, 0.8289, 0.7614], ["O", 0.3564, 0.8384, 0.7235], ["Sc", 0.0172, 0.8501, 0.6997], ["N", 0.1517, 0.1605, 0.7821], ["Sc", 0.515, 0.2268, 0.8216], ["O", 0.8245, 0.7404, 0.8493], ["Sc", 0.1561, 0.4891, 0.9355], ["O", 0.386, 0.0177, 0.8419], ["O", 0.827, 0.8381, 0.7205], ["Zr", 0.9852, 0.9986, 0.8055], ["Sc", 0.4979, 0.8119, 0.6981], ["N", 0.326, 0.1722, 0.9562], ["Sc", 0.1523, 0.3359, 0.7546], ["O", 0.672, 0.4307, 0.8424], ["Sc", 0.4696, 0.7137, 0.8184], ["Zr", 0.6512, 0.168, 0.6955], ["O", 0.6604, 0.1657, 0.7796], ["Sc", 0.956, 0.6671, 0.7682], ["O", 0.3193, 0.5048, 0.9067], ["O", 0.3359, 0.68, 0.6728], ["N", 0.8294, 0.0227, 0.7814], ["O", 0.6581, 0.8262, 0.9581], ["Sc", 0.4962, 0.6779, 0.9289], ["O", 0.3346, 0.6706, 0.9574], ["O", 0.665, 0.1934, 0.9013], ["O", 0.3411, 0.1667, 0.6698], ["Zr", 0.4829, 0.9824, 0.7571], ["Sc", 0.5002, 0.1707, 0.9338], ["O", 0.993, 0.5408, 0.8518], ["Sc", 0.1762, 0.666, 0.7017], ["O", 0.8853, 0.2634, 0.8381], ["O", 0.4857, 0.318, 0.7794], ["O", 0.1731, 0.3258, 0.6692], ["O", 0.6347, 0.6551, 0.9018], ["Sc", 0.2942, 0.1387, 0.7568], ["N", 0.3542, 0.0088, 0.9028], ["O", 0.3119, 0.4651, 0.7833], ["Zr", 0.6774, 0.5112, 0.9322], ["O", 0.8331, 0.1639, 0.6716], ["Sc", 0.3274, 0.0031, 0.6954], ["O", 0.7849, 0.501, 0.7835], ["O", 0.9832, 0.9834, 0.6715], ["N", 0.3878, 0.2678, 0.8466], ["O", 0.5015, 0.5029, 0.6709], ["Zr", 0.9999, 0.6594, 0.9331], ["Sc", 0.6533, 0.3376, 0.7561], ["Zr", 0.7236, 0.0631, 0.8192], ["O", 0.8579, 0.0099, 0.8392], ["O", 0.0409, 0.831, 0.9036], ["Sc", 0.8316, 0.3233, 0.9321], ["O", 0.8378, 0.6613, 0.9587], ["Sc", 0.1928, 0.5512, 0.872], ["O", 0.5371, 0.8659, 0.7843], ["Zr", 0.3167, 0.3218, 0.9303], ["O", 0.3357, 0.9906, 0.7815], ["N", 0.1582, 0.3955, 0.8432], ["Zr", 0.8254, 0.4957, 0.697], ["Sc", 0.9994, 0.207, 0.8663], ["O", 0.5466, 0.6097, 0.8415], ["O", 0.0997, 0.6642, 0.793], ["N", 0.9951, 0.4941, 0.9573], ["Sc", 0.3393, 0.8432, 0.9318], ["O", 0.9968, 0.6655, 0.7229], ["N", 0.8809, 0.7975, 0.7845], ["Sc", 0.0452, 0.4569, 0.815], ["O", 0.1821, 0.3449, 0.959], ["O", 0.1688, 0.6601, 0.9097], ["Sc", 0.9711, 0.7092, 0.8669], ["O", 0.2937, 0.6973, 0.8371], ["Zr", 0.2487, 0.0672, 0.8652], ["Sc", 0.0263, 0.3404, 0.6927], ["O", 0.3235, 0.3266, 0.7319], ["N", 0.59, 0.8943, 0.8463], ["O", 0.0035, 0.5025, 0.6729], ["N", 0.8366, 0.5203, 0.9042], ["O", 0.489, 0.8386, 0.9056], ["N", 0.5009, 0.1448, 0.7274], ["Sc", 0.3394, 0.3294, 0.688], ["O", 0.8313, 0.1674, 0.9586], ["O", 0.6655, 0.83, 0.6724], ["O", 0.6699, 0.0019, 0.7238]]}, "definitions": "The barrier for holes is the channel's valence edge less the insulator's, and that for electrons is the insulator's conduction edge less the channel's. By our own rule, the glass's valence edge passes over one filled level for every 20 anions, which in oxides usually puts it 0.2 to 0.7 eV under the highest, and with nitrogen can put it further. Its conduction edge passes over up to as many empty levels that are spread over fewer than ten atoms.", "run_times": ["r²SCAN and HSE06 on the channel's crystal (4 atoms): 11 s on 16 vCPUs (Intel Xeon).", "melt, quench and vibrations of the glass with PET-MAD, 6 runs (100 atoms): 1,825 to 1,915 s each on 4 vCPUs (AMD EPYC).", "r²SCAN relaxation of the glass in the DFT code, 6 runs (100 atoms): 185 to 1,062 s each on 16 vCPUs (AMD EPYC, Intel Xeon).", "levels of the glass in the DFT code, once with HSE06 and twice with dielectric-dependent PBE0, 6 runs (100 atoms): 205 to 370 s each on 16 vCPUs (AMD EPYC, Intel Xeon).", "melt and quench of the insulator on the channel with PET-MAD, 10 runs (286 atoms): 1,325 to 2,930 s each on 16 vCPUs (AMD EPYC).", "r²SCAN relaxation of the stack in the DFT code, 10 runs (376 atoms): 359 to 1,018 s each on 16 vCPUs (AMD EPYC, Intel Xeon)."]}